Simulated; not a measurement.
{"formula": "CsRbK2H4", "space_group": "I4/mmm", "property": "band gap", "method": {"name": "HSE06, without phonons or spin–orbit coupling, but for the values that name the coupling", "program": "dft", "known_error": "In our tests on 150 semiconductors to which it gave 1 to 4 eV, HSE06 missed the measured gap by 0.3 eV on average, and was up to about 1 eV too narrow in ionic ones."}, "notes": ["Coordinates of k are in the reciprocal axes of the conventional cell."], "structure": {"cell": {"a": 5.927, "c": 11.826}, "sites": [["Cs", "2a", 0, 0, 0], ["Rb", "2b", 0, 0, 0.5], ["K", "4d", 0, 0.5, 0.25], ["H", "4c", 0, 0.5, 0], ["H", "4e", 0, 0, 0.2589]], "relaxed_in": "r²SCAN+rVV10", "starting_structure": "a calculated one from the Alexandria database"}, "values": {"band_gap_eV": 3.31, "gap_type": "direct", "valence_top_at": "zone-boundary point k = (0.5, 0.5, 0)", "conduction_bottom_at": "zone-boundary point k = (0.5, 0.5, 0)", "least_direct_gap_eV": 3.31, "band_gap_with_spin_orbit_eV": 3.3}, "ground_state": {"method": "r²SCAN+rVV10", "program": "dft", "energy_above_hull_meV_per_atom": 31, "band_gap_eV": 2.64, "magnetic_order": "none"}, "notes_on_the_results": {"notes": ["The gap with spin–orbit coupling is HSE06's, less the 0.01 eV that the coupling takes from the gap in r²SCAN on this structure."]}, "run_times": {"this_property": ["HSE06 single point with band energies (8 atoms, 75 k-points, bands at 3 k-points): 11 s on 16 vCPUs (Intel Xeon).", "r²SCAN single point, 2 runs (8 atoms): 5 s (75 k-points) and 6 s (200 k-points) on 4 vCPUs (Intel Xeon).", "r²SCAN single point with band energies, 3 runs (8 atoms, 75 k-points): from 10 s (bands at 13 k-points) to 14 s (bands at 51 k-points) on 4 vCPUs (AMD EPYC), summing to 35 s.", "r²SCAN+SOC single point with band energies (8 atoms, 75 k-points, with a search for the band edges over many further k-points): 6 s on 16 vCPUs (Intel Xeon).", "Together these used 7.6 vCPU-minutes.", "Of these, the runs added for a study of the band edges with spin–orbit coupling (methods run: r²SCAN, r²SCAN+SOC) used 4.7 vCPU-minutes.", "A calculation may also rest on runs that weren't added for it."]}}